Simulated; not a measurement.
{"formula": "SrGaAlS4", "space_group": "P4/nbm", "property": "point defect", "of": {"defect": "Al on Ga's site"}, "method": {"name": "HSE06 supercell at one k-point, with the atoms held where r²SCAN left them after a search in PBEsol, and corrected for its size", "program": "VASP 6.6.1, with our DFT code for the band gap and the permittivities, and pydefect 0.10.1 for the correction", "known_error": "This sort of defect wasn't checked systematically, but donors' levels deeper than 0.1 eV were 0.3 eV from measured ones on average, and anion vacancies' 0.5 eV; it binds localised holes less deeply than our study in r²SCAN, by up to 2 eV in the widest gaps."}, "notes": ["Charges from +2 to −2 were calculated, in a supercell of 56 atoms whose images lie 11.9 Å apart. There, at one mean-value k-point, away from Γ, VASP relaxed 13 defect structures with PBEsol, and then, with r²SCAN, the best at each charge that the defect held. A relaxation stops, often at its first step in the second functional, once it is predicted to gain under 4 meV more in the first or 8 meV in the second, and that gain is counted. One that runs out of steps may have up to 50 meV left. The size correction (after Kumagai and Oba) uses a static permittivity of 7.9 to 9.5 by axis.", "An electron that might trap itself beside it wasn't sought. Only the nearest neighbours are listed, so longer bonds may be left out.", "The remaining notes are on the crystal's structure and ground state.", "The gap in r²SCAN is typically 20 to 30% too narrow, by our tests."], "caution": "Some of these results are doubtful; see the notes after them.", "structure": {"origin_choice": 2, "cell": {"a": 7.487, "c": 5.948}, "sites": [["Sr", "2a", 0.25, 0.25, 0], ["Ga", "2d", 0.75, 0.25, 0.5], ["Al", "2c", 0.75, 0.25, 0], ["S", "8m", 0.0873, 0.9127, 0.2445]], "relaxed_in": "r²SCAN", "starting_structure": "a calculated one, made by putting other elements into a structure from the Materials Project or the Crystallography Open Database and relaxing it with the learned potential PET-OMat"}, "values": {"host_band_gap_eV": 3.74, "stable_charges": [0], "transition_levels": []}, "ground_state": {"method": "r²SCAN", "program": "our DFT code", "energy_above_hull_meV_per_atom": 21, "magnetic_order": "none"}, "notes_on_the_results": {"notes": ["VASP then ran HSE06 on two of the defect's structures and on the perfect cell, with the atoms held. Those are the states that were stable in r²SCAN or might become so, and the hybrid hasn't tested any other charge. The valence-band top is the perfect cell's highest level, moved by r²SCAN's step from its k-point to the true top, and the gap of 3.7 eV is HSE06's by our DFT code.", "The defect is neutral at every Fermi level, with no level found in the gap. No positive state was found to be stable in the gap (though the crossing (+1/0) lies only 0.39 eV inside the valence band). No negative state was found to be stable in the gap.", "Counting from the valence-band top, the study from r²SCAN's energies, in the same gap, has (+1/0) at 0.08 eV. That study's energy at a charge of +1 isn't plain r²SCAN's, whose self-interaction tends to spread a carrier. The trapped hole's energy is taken from its orbital, as calculated in the same structure without that carrier.", "At a charge of 0, it has 4 S at 2.27 Å, where Ga had 4 S at 2.30 Å.", "HSE06 often makes so wide a gap too narrow, by a few tenths of an eV or, in the widest, by over 2 eV, so levels may lie further from one edge or both than is given, and one just inside the true gap may be missed."]}, "run_times": {"this_property": ["Our DFT code, r²SCAN single point (14 atoms, 36 k-points): 10 s on 4 vCPUs (AMD EPYC).", "Our DFT code, HSE06 single point with band energies (14 atoms, 16 k-points, bands at 2 k-points): 41 s on 16 vCPUs (AMD EPYC).", "Our DFT code, r²SCAN single point with band energies (14 atoms, 54 k-points, bands at 4 k-points): 9 s on 4 vCPUs (AMD EPYC).", "Our DFT code, r²SCAN DFPT Γ-point phonons, permittivity and Born charges with their ground state (14 atoms, 36 k-points, further k-points of its own for the field's response): 23 s on 16 vCPUs (AMD EPYC).", "pydefect, finite-size charge corrections, 17 runs: 2 to 4 s each on 4 vCPUs (Intel Xeon), summing to 39 s.", "Its runs, timed or not, include those on the perfect crystal, and the semilocal search for the defect's structures."]}}